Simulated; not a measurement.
{"material": "Zr₂Ag on InGaAs₂(001)", "family": "metallic compounds on III–V and II–VI semiconductors", "design": {"semiconductor": "InGaAs2", "face": "(001)", "contact": "Zr2Ag"}, "name": "Zr₂Ag on InGaAs₂(001)", "semiconductor": "InGaAs2", "semiconductor_face": "(001)", "contact": "Zr2Ag", "contact_structure": "relaxed from COD 1509570", "contact_space_group": "I4/mmm", "spin": "none, so any magnetic order is left out", "terminating_element": null, "segregated_element": null, "method": "Periodic cells of alternating semiconductor and contact, each with two interfaces and its own orientation of the contact, which takes the strain. The learned potential PET-MAD chose each cell's endings and arrangement. Our DFT code then relaxed all but the semiconductor's middle in r²SCAN (PAW, 480 eV). A barrier joins r²SCAN's Fermi level to the bulk's HSE06 band edges through the electrostatic potential in that middle, with spin–orbit coupling in the valence edge. It and the interface energy are means of the cell's two interfaces. The interface energy is against the bulk semiconductor and the strained contact, whose strain energy is the learned potential's, at the chemical potentials given, which are in the middle of any range that is left free, and against the pure element for any added atoms. That with no reservoir has each cell at the potentials that favour it least, of those that the two crystals allow with the difference between the two mixed elements held as given. A relaxation has settled once its forces are under 0.12 eV/Å and the next step promises under 0.03 eV, or once they are under 0.35 eV/Å and two steps have gained under 0.03 eV.", "check_against_measurements": {"summary": "This method failed its comparison with measurements on such contacts. Against 47 published barriers of cleanly laid contacts on III–V crystals, nearly all pure metals and two on an antimony-covered face, it was 0.30 eV off (root mean square), and 0.19 eV too low on average. The difference between two contacts on one crystal was 0.22 eV off, which is worse than the 0.17 eV of predicting none, though the difference between two semiconductors under one metal did beat that. These compounds, the ordered alloys and interface energies are unchecked. So these values are this method's, and aren't known to be a real contact's.", "properties": {}}, "notes": ["arsenic's chemical potential is against its layers as r²SCAN relaxed them, which lie much further apart than in grey arsenic", "every interface is clean and at 0 K; the search lets the outer 3 to 4 Å of each crystal mix, which for a reactive metal can take up most or all of the contact, as that may be only 11 Å thick", "the search is short and can miss the lowest arrangement, and the barriers have no image lowering or band bending", "the k-mesh is shifted to leave out the zone's centre, so states at a band's very edge aren't sampled; a negative barrier means that the Fermi level lies in the band, and its size is rough", "VASP supplied the band edges' small steps from the k-mesh to the true extrema, and the spin–orbit shift", "the two mixed elements' chemical potentials differ as the energies of formation of InAs and GaAs do, or as nearly as the contact allows", "InGaAs₂ is an ordered crystal, which stands for the alloy with equal parts"], "caution": "Some of these results are doubtful; see the notes after them.", "electron_barrier_eV": -0.24, "hole_barrier_eV": 0.75, "hse06_band_gap_eV": 0.52, "interface_energy_J_per_m2": -0.82, "interface_energy_with_no_reservoir_J_per_m2": -0.56, "values_are": "means over the cells", "cells_without_a_result": 0, "barrier_standard_error_eV": 0.18, "barrier_standard_error_is": "from the difference between a cell's two interfaces", "chemical_potentials_against_the_elements_eV": {"In": -0.36, "Ga": -0.49, "As": -0.36, "Zr": -0.08, "Ag": -0.16}, "cells": [{"contact_face": "(001)", "contact_strains_percent": [0.8, 0.8], "area_angstrom2": 86.3, "formula": "Ag16As46Ga20In19Zr43", "electron_barrier_eV": -0.28, "hole_barrier_eV": 0.8, "interface_energy_J_per_m2": -0.86, "rough_electron_barriers_at_the_semiconductors_upper_and_lower_faces_from_the_field_in_its_middle_eV": [-0.42, -0.14], "depth_of_the_deepest_atom_whose_bonding_differs_from_the_bulks_angstrom": 4.7, "k_mesh": [4, 4, 1], "largest_force_eV_per_angstrom": 0.067, "relaxation_settled": true, "thickest_mixed_layer_angstrom": 2.3, "contact_atoms": 59, "contact_atoms_over_3.6_angstrom_from_the_semiconductors": 24, "structure_from_the_learned_potential": {"lattice_angstrom": [[4.154, 8.308, 0.0], [-8.308, 4.154, 0.0], [-1.077, -2.557, 38.44]], "species": ["Zr", "Zr", "Zr", "Zr", "Zr", "Zr", "Zr", "Zr", "As", "As", "As", "As", "Zr", "Zr", "Zr", "Zr", "As", "Zr", "As", "In", "In", "In", "As", "As", "In", "As", "As", "As", "Ga", "Ga", "Ga", "Ga", "Ga", "As", "As", "As", "As", "As", "In", "In", "In", "In", "In", "As", "As", "As", "As", "As", "Ga", "Ga", "Ga", "Ga", "Ga", "As", "As", "As", "As", "As", "In", "In", "In", "In", "In", "As", "As", "As", "As", "As", "Ga", "Ga", "Ga", "Ga", "Ga", "As", "As", "As", "As", "As", "In", "In", "In", "In", "In", "As", "As", "As", "As", "As", "Ga", "Ga", "Ga", "Ga", "Zr", "Zr", "Ga", "As", "Zr", "Zr", "Zr", "Zr", "As", "As", "As", "As", "Zr", "Zr", "Zr", "Zr", "Zr", "Zr", "Zr", "Zr", "Ag", "Ag", "Ag", "Ag", "Ag", "Ag", "Ag", "Ag", "Zr", "Zr", "Zr", "Zr", "Zr", "Zr", "Zr", "Zr", "Zr", "Zr", "Zr", "Zr", "Zr", "Zr", "Zr", "Zr", "Ag", "Ag", "Ag", "Ag", "Ag", "Ag", "Ag", "Ag"], "cartesian_positions_angstrom": [[-5.722, 6.168, -14.455], [0.568, 8.223, -14.286], [-2.58, 7.15, -13.992], [-0.676, 1.02, -13.972], [-1.63, 4.102, -13.842], [1.498, 5.196, -13.946], [-4.652, 3.028, -14.013], [-3.668, 10.324, -13.654], [-6.668, 4.423, -12.713], [-4.852, 7.909, -12.613], [-1.239, 9.126, -12.527], [2.317, 7.402, -12.319], [0.668, 2.875, -11.86], [-0.378, 6.467, -11.619], [-4.116, 5.317, -11.54], [-2.893, 1.822, -11.421], [-1.709, 4.216, -11.109], [-8.075, 3.983, -10.435], [-5.353, 3.145, -10.363], [1.961, 4.924, -10.29], [-2.682, 7.939, -10.468], [-6.17, 6.13, -9.394], [-0.513, 2.342, -9.232], [-4.052, 9.812, -9.192], [1.668, 7.903, -9.373], [-0.413, 6.348, -8.774], [-3.967, 2.113, -8.66], [-3.756, 6.066, -8.555], [-4.074, 4.085, -7.139], [-4.202, 8.198, -7.294], [0.039, 0.002, -7.577], [-0.051, 4.232, -7.423], [-0.18, 8.362, -7.181], [-6.256, 4.136, -5.959], [2.013, 4.15, -5.997], [2.093, 8.326, -6.015], [-1.988, 4.139, -5.876], [-2.199, 8.328, -5.86], [-2.077, 10.385, -4.323], [-6.231, 6.231, -4.323], [2.077, 6.231, -4.323], [-2.077, 2.077, -4.323], [-2.077, 6.231, -4.323], [-4.154, 2.077, -2.726], [-4.154, 6.231, -2.726], [-4.154, 10.385, -2.726], [0.0, 2.077, -2.726], [0.0, 6.231, -2.726], [-4.154, 4.154, -1.363], [-4.154, 8.308, -1.363], [0.0, 0.0, -1.363], [0.0, 4.154, -1.363], [0.0, 8.308, -1.363], [-6.231, 4.154, 0.0], [2.077, 4.154, 0.0], [2.077, 8.308, 0.0], [-2.077, 4.154, 0.0], [-2.077, 8.308, 0.0], [-2.077, 10.385, 1.597], [-6.231, 6.231, 1.597], [2.077, 6.231, 1.597], [-2.077, 2.077, 1.597], [-2.077, 6.231, 1.597], [-4.154, 2.077, 3.195], [-4.154, 6.231, 3.195], [-4.154, 10.385, 3.195], [0.0, 2.077, 3.195], [0.0, 6.231, 3.195], [-4.154, 4.154, 4.557], [-4.154, 8.308, 4.557], [0.0, 0.0, 4.557], [0.0, 4.154, 4.557], [0.0, 8.308, 4.557], [-6.239, 4.212, 5.889], [2.126, 4.144, 5.994], [2.11, 8.28, 5.944], [-2.077, 4.198, 5.945], [-2.137, 8.256, 5.948], [-2.358, 10.428, 7.373], [-1.941, 2.095, 7.466], [-6.079, 6.189, 7.578], [2.219, 6.236, 7.599], [-2.187, 6.218, 7.625], [-0.151, 10.091, 8.721], [0.024, 6.273, 9.127], [0.128, 2.067, 9.115], [-4.144, 6.158, 9.421], [-4.093, 10.745, 9.49], [-4.111, 3.732, 10.08], [0.548, 4.174, 10.232], [0.437, 8.354, 10.373], [3.218, 8.661, 10.688], [-1.838, 10.254, 11.3], [-5.273, 9.132, 11.312], [-2.789, 7.549, 11.43], [-1.723, 3.708, 11.6], [-0.471, 6.094, 12.346], [0.653, 2.439, 12.4], [-4.006, 4.904, 12.45], [1.352, 9.631, 12.585], [-6.667, 3.94, 13.002], [2.203, 6.843, 13.049], [-4.94, 7.427, 13.249], [-1.31, 8.709, 13.467], [-3.758, 9.868, 14.221], [-1.618, 3.675, 14.431], [-0.574, 0.511, 14.615], [1.419, 4.635, 14.67], [-4.719, 2.714, 14.714], [-2.671, 6.671, 14.742], [-5.854, 5.652, 15.02], [0.57, 7.711, 15.055], [-1.742, 8.88, 16.608], [-0.652, 5.562, 16.63], [2.726, 6.609, 16.616], [-4.681, 7.882, 16.663], [-3.573, 4.615, 16.68], [-2.6, 1.694, 16.588], [0.298, 2.649, 16.619], [-6.919, 3.414, 16.593], [0.453, 7.754, 18.503], [1.476, 4.655, 18.513], [-3.68, 9.835, 18.615], [-2.627, 6.73, 18.527], [-1.612, 3.622, 18.609], [-0.583, 0.481, 18.468], [-5.796, 5.667, 18.46], [-4.745, 2.565, 18.509], [-1.607, 8.81, 20.63], [-0.564, 5.694, 20.64], [2.536, 6.748, 20.616], [-4.744, 7.736, 20.494], [-3.727, 4.648, 20.589], [-2.645, 1.514, 20.513], [0.471, 2.536, 20.611], [-6.818, 3.63, 20.599], [-3.789, 9.683, 22.455], [-2.768, 6.761, 22.478], [0.499, 7.894, 22.465], [1.65, 4.572, 22.484], [-5.677, 5.865, 22.517], [-4.583, 2.512, 22.46], [-1.672, 3.519, 22.44], [-0.734, 0.585, 22.556]]}, "structure_relaxed_in_r2scan": {"lattice_angstrom": [[4.154, 8.308, 0.0], [-8.308, 4.154, 0.0], [-1.051, -2.54, 38.484]], "species": ["Zr", "Zr", "Zr", "Zr", "Zr", "Zr", "Zr", "Zr", "As", "As", "As", "As", "Zr", "Zr", "Zr", "Zr", "As", "Zr", "As", "In", "In", "In", "As", "As", "In", "As", "As", "As", "Ga", "Ga", "Ga", "Ga", "Ga", "As", "As", "As", "As", "As", "In", "In", "In", "In", "In", "As", "As", "As", "As", "As", "Ga", "Ga", "Ga", "Ga", "Ga", "As", "As", "As", "As", "As", "In", "In", "In", "In", "In", "As", "As", "As", "As", "As", "Ga", "Ga", "Ga", "Ga", "Ga", "As", "As", "As", "As", "As", "In", "In", "In", "In", "In", "As", "As", "As", "As", "As", "Ga", "Ga", "Ga", "Ga", "Zr", "Zr", "Ga", "As", "Zr", "Zr", "Zr", "Zr", "As", "As", "As", "As", "Zr", "Zr", "Zr", "Zr", "Zr", "Zr", "Zr", "Zr", "Ag", "Ag", "Ag", "Ag", "Ag", "Ag", "Ag", "Ag", "Zr", "Zr", "Zr", "Zr", "Zr", "Zr", "Zr", "Zr", "Zr", "Zr", "Zr", "Zr", "Zr", "Zr", "Zr", "Zr", "Ag", "Ag", "Ag", "Ag", "Ag", "Ag", "Ag", "Ag"], "cartesian_positions_angstrom": [[-5.766, 6.159, -14.564], [0.532, 8.263, -14.352], [-2.566, 7.121, -13.973], [-0.671, 1.045, -14.015], [-1.654, 4.091, -13.768], [1.465, 5.192, -13.939], [-4.657, 3.064, -14.046], [-3.647, 10.285, -13.567], [-6.67, 4.431, -12.707], [-4.882, 7.87, -12.649], [-1.248, 9.163, -12.511], [2.339, 7.442, -12.393], [0.666, 2.888, -11.872], [-0.348, 6.5, -11.64], [-4.119, 5.304, -11.536], [-2.912, 1.857, -11.443], [-1.661, 4.264, -11.064], [-8.068, 4.027, -10.394], [-5.332, 3.105, -10.379], [2.014, 4.942, -10.335], [-2.713, 7.877, -10.494], [-6.248, 6.228, -9.405], [-0.672, 2.33, -9.246], [-3.992, 9.811, -9.207], [1.658, 7.894, -9.429], [-0.431, 6.391, -8.747], [-3.945, 2.112, -8.629], [-3.856, 6.073, -8.543], [-4.085, 4.087, -7.128], [-4.204, 8.217, -7.299], [0.015, -0.026, -7.569], [-0.044, 4.23, -7.486], [-0.151, 8.366, -7.18], [-6.276, 4.132, -5.946], [2.012, 4.146, -5.987], [2.095, 8.323, -5.974], [-1.978, 4.146, -5.883], [-2.189, 8.323, -5.862], [-2.077, 10.385, -4.323], [-6.231, 6.231, -4.323], [2.077, 6.231, -4.323], [-2.077, 2.077, -4.323], [-2.077, 6.231, -4.323], [-4.154, 2.077, -2.726], [-4.154, 6.231, -2.726], [-4.154, 10.385, -2.726], [0.0, 2.077, -2.726], [0.0, 6.231, -2.726], [-4.154, 4.154, -1.363], [-4.154, 8.308, -1.363], [0.0, 0.0, -1.363], [0.0, 4.154, -1.363], [0.0, 8.308, -1.363], [-6.231, 4.154, 0.0], [2.077, 4.154, 0.0], [2.077, 8.308, 0.0], [-2.077, 4.154, 0.0], [-2.077, 8.308, 0.0], [-2.077, 10.385, 1.597], [-6.231, 6.231, 1.597], [2.077, 6.231, 1.597], [-2.077, 2.077, 1.597], [-2.077, 6.231, 1.597], [-4.154, 2.077, 3.195], [-4.154, 6.231, 3.195], [-4.154, 10.385, 3.195], [0.0, 2.077, 3.195], [0.0, 6.231, 3.195], [-4.154, 4.154, 4.557], [-4.154, 8.308, 4.557], [0.0, 0.0, 4.557], [0.0, 4.154, 4.557], [0.0, 8.308, 4.557], [-6.239, 4.202, 5.868], [2.124, 4.142, 5.98], [2.109, 8.258, 5.934], [-2.083, 4.225, 5.917], [-2.136, 8.277, 5.931], [-2.35, 10.44, 7.394], [-1.97, 2.106, 7.415], [-6.069, 6.175, 7.57], [2.227, 6.216, 7.632], [-2.186, 6.246, 7.621], [-0.133, 10.088, 8.689], [0.016, 6.28, 9.103], [0.094, 2.106, 9.039], [-4.132, 6.168, 9.39], [-4.075, 10.784, 9.483], [-4.104, 3.746, 10.051], [0.598, 4.179, 10.177], [0.468, 8.342, 10.342], [3.237, 8.704, 10.626], [-1.727, 10.23, 11.301], [-5.286, 9.152, 11.3], [-2.823, 7.575, 11.538], [-1.685, 3.708, 11.634], [-0.45, 6.087, 12.32], [0.701, 2.432, 12.336], [-4.001, 4.886, 12.446], [1.369, 9.629, 12.529], [-6.647, 3.918, 12.989], [2.177, 6.864, 13.04], [-4.996, 7.384, 13.209], [-1.274, 8.674, 13.495], [-3.761, 9.87, 14.124], [-1.594, 3.651, 14.42], [-0.58, 0.549, 14.575], [1.408, 4.607, 14.645], [-4.683, 2.7, 14.703], [-2.707, 6.632, 14.701], [-5.888, 5.653, 15.086], [0.594, 7.695, 15.156], [-1.782, 8.856, 16.565], [-0.691, 5.536, 16.6], [2.781, 6.58, 16.553], [-4.652, 7.897, 16.624], [-3.54, 4.601, 16.68], [-2.575, 1.714, 16.629], [0.272, 2.662, 16.668], [-6.945, 3.36, 16.501], [0.443, 7.748, 18.496], [1.486, 4.686, 18.522], [-3.67, 9.851, 18.607], [-2.628, 6.746, 18.535], [-1.604, 3.652, 18.638], [-0.566, 0.448, 18.469], [-5.787, 5.658, 18.443], [-4.776, 2.562, 18.494], [-1.617, 8.816, 20.65], [-0.563, 5.719, 20.701], [2.542, 6.745, 20.663], [-4.75, 7.729, 20.55], [-3.746, 4.67, 20.62], [-2.649, 1.513, 20.515], [0.5, 2.542, 20.628], [-6.815, 3.637, 20.649], [-3.809, 9.639, 22.512], [-2.822, 6.796, 22.58], [0.532, 7.952, 22.517], [1.663, 4.549, 22.558], [-5.651, 5.904, 22.604], [-4.541, 2.518, 22.505], [-1.667, 3.506, 22.47], [-0.772, 0.635, 22.577]]}}, {"contact_face": "(001)", "contact_strains_percent": [-5.0, -5.0], "area_angstrom2": 86.3, "formula": "Ag19As46Ga21In20Zr43", "electron_barrier_eV": -0.19, "hole_barrier_eV": 0.71, "interface_energy_J_per_m2": -0.78, "rough_electron_barriers_at_the_semiconductors_upper_and_lower_faces_from_the_field_in_its_middle_eV": [-0.53, 0.15], "k_mesh": [4, 4, 1], "largest_force_eV_per_angstrom": 0.114, "relaxation_settled": true, "thickest_mixed_layer_angstrom": 3.1, "contact_atoms": 62, "contact_atoms_over_3.6_angstrom_from_the_semiconductors": 28, "structure_from_the_learned_potential": {"lattice_angstrom": [[4.154, 8.308, 0.0], [-8.308, 4.154, 0.0], [-4.624, -1.892, 39.841]], "species": ["Zr", "Zr", "Zr", "Zr", "Zr", "Zr", "Zr", "Zr", "Zr", "As", "As", "As", "Zr", "Zr", "Zr", "Zr", "Zr", "Zr", "As", "Zr", "As", "In", "Ag", "In", "In", "In", "As", "As", "As", "As", "As", "In", "Ga", "Ga", "Ga", "Ga", "Ga", "As", "As", "As", "As", "As", "In", "In", "In", "In", "In", "As", "As", "As", "As", "As", "Ga", "Ga", "Ga", "Ga", "Ga", "As", "As", "As", "As", "As", "In", "In", "In", "In", "In", "As", "As", "As", "As", "As", "Ga", "Ga", "Ga", "Ga", "Ga", "As", "As", "As", "As", "As", "In", "In", "In", "In", "In", "As", "As", "As", "As", "As", "Ga", "Ga", "Ga", "Ga", "Zr", "Zr", "Ga", "Ga", "As", "As", "Zr", "Zr", "As", "Zr", "Zr", "Zr", "As", "Zr", "Zr", "As", "As", "Ag", "Ag", "Ag", "Ag", "Ag", "Ag", "Ag", "Ag", "Ag", "Zr", "Zr", "Zr", "Zr", "Zr", "Zr", "Zr", "Zr", "Zr", "Zr", "Zr", "Zr", "Zr", "Zr", "Zr", "Zr", "Zr", "Zr", "Ag", "Ag", "Ag", "Ag", "Ag", "Ag", "Ag", "Ag", "Ag"], "cartesian_positions_angstrom": [[-1.396, 4.901, -15.73], [1.286, 3.532, -15.658], [-2.863, 2.021, -15.427], [-0.111, 7.629, -15.438], [2.725, 6.209, -15.378], [-0.175, 0.683, -15.384], [-5.641, 3.634, -15.226], [-4.228, 6.473, -15.25], [-2.765, 9.177, -15.013], [-3.281, 4.259, -13.948], [0.532, 5.443, -13.722], [-6.548, 5.856, -13.672], [1.818, 8.03, -13.106], [-0.795, 2.891, -13.172], [-1.931, 6.665, -12.984], [-3.458, 11.687, -12.776], [-5.319, 8.387, -12.892], [-0.313, 10.287, -12.725], [-2.783, 9.116, -12.199], [-4.753, 5.182, -11.806], [-2.349, 3.998, -11.28], [2.291, 6.203, -10.492], [-0.06, 7.99, -10.818], [-1.782, 1.297, -10.544], [-6.433, 7.287, -10.287], [-1.982, 11.126, -10.102], [0.179, 6.231, -8.584], [-4.394, 6.162, -8.743], [0.166, 10.288, -8.772], [0.001, 2.071, -8.701], [-4.1, 10.46, -8.653], [-2.098, 6.326, -9.921], [-4.147, 4.081, -7.335], [-4.165, 8.318, -7.337], [0.059, 0.023, -7.251], [-0.062, 4.099, -7.272], [0.005, 8.33, -7.254], [-6.186, 4.142, -5.915], [2.062, 4.154, -5.95], [2.106, 8.329, -5.917], [-2.113, 4.164, -5.924], [-2.095, 8.293, -5.939], [-2.077, 10.385, -4.323], [-6.231, 6.231, -4.323], [2.077, 6.231, -4.323], [-2.077, 2.077, -4.323], [-2.077, 6.231, -4.323], [-4.154, 2.077, -2.726], [-4.154, 6.231, -2.726], [-4.154, 10.385, -2.726], [0.0, 2.077, -2.726], [0.0, 6.231, -2.726], [-4.154, 4.154, -1.363], [-4.154, 8.308, -1.363], [0.0, 0.0, -1.363], [0.0, 4.154, -1.363], [0.0, 8.308, -1.363], [-6.231, 4.154, 0.0], [2.077, 4.154, 0.0], [2.077, 8.308, 0.0], [-2.077, 4.154, 0.0], [-2.077, 8.308, 0.0], [-2.077, 10.385, 1.597], [-6.231, 6.231, 1.597], [2.077, 6.231, 1.597], [-2.077, 2.077, 1.597], [-2.077, 6.231, 1.597], [-4.154, 2.077, 3.195], [-4.154, 6.231, 3.195], [-4.154, 10.385, 3.195], [0.0, 2.077, 3.195], [0.0, 6.231, 3.195], [-4.154, 4.154, 4.557], [-4.154, 8.308, 4.557], [0.0, 0.0, 4.557], [0.0, 4.154, 4.557], [0.0, 8.308, 4.557], [-6.239, 4.137, 5.975], [2.094, 4.142, 5.906], [2.098, 8.284, 5.912], [-2.099, 4.23, 5.939], [-2.093, 8.248, 6.001], [-2.09, 2.1, 7.389], [-6.212, 6.247, 7.512], [2.108, 6.212, 7.486], [-2.121, 10.35, 7.549], [-2.221, 6.198, 7.685], [0.04, 6.1, 9.045], [-0.03, 2.154, 9.102], [-4.311, 6.429, 9.273], [0.082, 10.303, 9.132], [-4.226, 10.455, 9.38], [0.419, 7.991, 10.526], [-7.784, 4.395, 10.555], [-4.648, 4.505, 10.767], [-4.389, 8.385, 10.903], [-2.023, 1.812, 11.059], [-1.875, 10.448, 10.965], [1.131, 5.232, 11.063], [0.731, 2.824, 11.43], [-1.967, 7.822, 11.447], [-2.066, 4.406, 11.588], [2.783, 7.129, 12.225], [-5.89, 8.306, 13.292], [-4.924, 5.902, 13.227], [-7.395, 4.966, 13.284], [-3.968, 3.47, 13.431], [-0.511, 8.795, 13.431], [-2.758, 10.582, 13.535], [-2.32, 6.256, 13.599], [-0.649, 3.629, 13.699], [-1.945, 1.16, 13.699], [0.524, 6.186, 13.697], [-3.245, 8.61, 15.59], [-1.857, 11.378, 15.846], [1.008, 2.83, 15.86], [-4.71, 5.767, 15.827], [2.314, 5.836, 15.802], [3.646, 8.502, 15.867], [-2.183, 4.4, 15.963], [0.749, 9.998, 15.926], [-0.615, 7.276, 15.961], [-1.262, 9.283, 18.039], [1.542, 7.873, 18.042], [-4.006, 10.65, 18.019], [-2.68, 6.538, 17.947], [0.155, 5.072, 17.845], [-5.351, 7.897, 17.911], [-4.072, 3.707, 18.084], [-1.235, 2.285, 17.976], [-6.774, 5.05, 18.034], [-3.365, 8.546, 20.242], [-0.544, 7.109, 20.161], [2.187, 5.75, 20.157], [-4.726, 5.85, 20.239], [-1.872, 4.415, 20.122], [0.844, 3.06, 20.122], [-1.959, 11.333, 20.329], [0.86, 9.921, 20.268], [3.601, 8.564, 20.277], [-5.506, 7.913, 22.415], [-2.596, 6.41, 22.297], [0.189, 5.059, 22.4], [-6.846, 5.27, 22.376], [-3.884, 3.796, 22.208], [-1.116, 2.409, 22.348], [-4.15, 10.62, 22.348], [-1.276, 9.081, 22.262], [1.53, 7.763, 22.343]]}, "structure_relaxed_in_r2scan": {"lattice_angstrom": [[4.154, 8.308, 0.0], [-8.308, 4.154, 0.0], [-4.628, -1.893, 39.852]], "species": ["Zr", "Zr", "Zr", "Zr", "Zr", "Zr", "Zr", "Zr", "Zr", "As", "As", "As", "Zr", "Zr", "Zr", "Zr", "Zr", "Zr", "As", "Zr", "As", "In", "Ag", "In", "In", "In", "As", "As", "As", "As", "As", "In", "Ga", "Ga", "Ga", "Ga", "Ga", "As", "As", "As", "As", "As", "In", "In", "In", "In", "In", "As", "As", "As", "As", "As", "Ga", "Ga", "Ga", "Ga", "Ga", "As", "As", "As", "As", "As", "In", "In", "In", "In", "In", "As", "As", "As", "As", "As", "Ga", "Ga", "Ga", "Ga", "Ga", "As", "As", "As", "As", "As", "In", "In", "In", "In", "In", "As", "As", "As", "As", "As", "Ga", "Ga", "Ga", "Ga", "Zr", "Zr", "Ga", "Ga", "As", "As", "Zr", "Zr", "As", "Zr", "Zr", "Zr", "As", "Zr", "Zr", "As", "As", "Ag", "Ag", "Ag", "Ag", "Ag", "Ag", "Ag", "Ag", "Ag", "Zr", "Zr", "Zr", "Zr", "Zr", "Zr", "Zr", "Zr", "Zr", "Zr", "Zr", "Zr", "Zr", "Zr", "Zr", "Zr", "Zr", "Zr", "Ag", "Ag", "Ag", "Ag", "Ag", "Ag", "Ag", "Ag", "Ag"], "cartesian_positions_angstrom": [[-1.406, 4.917, -15.789], [1.278, 3.52, -15.694], [-2.866, 1.998, -15.437], [-0.132, 7.656, -15.432], [2.764, 6.189, -15.354], [-0.158, 0.645, -15.366], [-5.604, 3.667, -15.224], [-4.205, 6.5, -15.235], [-2.732, 9.215, -14.993], [-3.257, 4.265, -13.96], [0.519, 5.435, -13.757], [-6.554, 5.873, -13.686], [1.833, 8.036, -13.118], [-0.813, 2.878, -13.148], [-1.942, 6.67, -12.955], [-3.444, 11.687, -12.746], [-5.333, 8.39, -12.849], [-0.33, 10.238, -12.766], [-2.809, 9.104, -12.203], [-4.779, 5.159, -11.802], [-2.392, 4.017, -11.308], [2.291, 6.181, -10.506], [-0.058, 7.979, -10.868], [-1.811, 1.286, -10.548], [-6.441, 7.253, -10.286], [-1.988, 11.156, -10.083], [0.169, 6.21, -8.584], [-4.379, 6.182, -8.693], [0.176, 10.307, -8.763], [-0.019, 2.08, -8.694], [-4.11, 10.447, -8.637], [-2.121, 6.369, -9.936], [-4.144, 4.083, -7.33], [-4.163, 8.328, -7.315], [0.054, 0.025, -7.258], [-0.076, 4.106, -7.267], [0.006, 8.321, -7.274], [-6.192, 4.143, -5.905], [2.055, 4.149, -5.934], [2.104, 8.325, -5.912], [-2.119, 4.163, -5.905], [-2.087, 8.297, -5.926], [-2.077, 10.385, -4.323], [-6.231, 6.231, -4.323], [2.077, 6.231, -4.323], [-2.077, 2.077, -4.323], [-2.077, 6.231, -4.323], [-4.154, 2.077, -2.726], [-4.154, 6.231, -2.726], [-4.154, 10.385, -2.726], [0.0, 2.077, -2.726], [0.0, 6.231, -2.726], [-4.154, 4.154, -1.363], [-4.154, 8.308, -1.363], [0.0, 0.0, -1.363], [0.0, 4.154, -1.363], [0.0, 8.308, -1.363], [-6.231, 4.154, 0.0], [2.077, 4.154, 0.0], [2.077, 8.308, 0.0], [-2.077, 4.154, 0.0], [-2.077, 8.308, 0.0], [-2.077, 10.385, 1.597], [-6.231, 6.231, 1.597], [2.077, 6.231, 1.597], [-2.077, 2.077, 1.597], [-2.077, 6.231, 1.597], [-4.154, 2.077, 3.195], [-4.154, 6.231, 3.195], [-4.154, 10.385, 3.195], [0.0, 2.077, 3.195], [0.0, 6.231, 3.195], [-4.154, 4.154, 4.557], [-4.154, 8.308, 4.557], [0.0, 0.0, 4.557], [0.0, 4.154, 4.557], [0.0, 8.308, 4.557], [-6.236, 4.123, 5.949], [2.091, 4.15, 5.892], [2.09, 8.281, 5.903], [-2.095, 4.226, 5.919], [-2.09, 8.227, 5.976], [-2.087, 2.101, 7.39], [-6.209, 6.238, 7.49], [2.105, 6.213, 7.499], [-2.104, 10.323, 7.53], [-2.215, 6.182, 7.695], [0.047, 6.096, 9.074], [-0.012, 2.177, 9.06], [-4.326, 6.426, 9.269], [0.077, 10.322, 9.098], [-4.203, 10.471, 9.304], [0.384, 8.048, 10.503], [-7.843, 4.413, 10.519], [-4.735, 4.537, 10.81], [-4.433, 8.432, 10.86], [-2.021, 1.857, 11.06], [-1.898, 10.438, 10.944], [1.122, 5.224, 11.104], [0.837, 2.778, 11.397], [-2.001, 7.824, 11.418], [-2.135, 4.435, 11.549], [2.765, 7.193, 12.179], [-5.799, 8.345, 13.315], [-4.934, 5.896, 13.258], [-7.398, 4.935, 13.286], [-3.977, 3.44, 13.438], [-0.462, 8.772, 13.383], [-2.786, 10.547, 13.51], [-2.284, 6.243, 13.588], [-0.609, 3.648, 13.586], [-1.9, 1.194, 13.688], [0.557, 6.173, 13.699], [-3.246, 8.612, 15.592], [-1.881, 11.395, 15.844], [0.986, 2.846, 15.832], [-4.678, 5.768, 15.858], [2.336, 5.822, 15.834], [3.664, 8.528, 15.903], [-2.124, 4.379, 15.925], [0.723, 9.993, 15.92], [-0.641, 7.27, 15.964], [-1.263, 9.291, 18.072], [1.526, 7.889, 18.064], [-4.009, 10.668, 18.051], [-2.665, 6.508, 17.995], [0.158, 5.097, 17.881], [-5.343, 7.886, 17.917], [-4.056, 3.706, 18.08], [-1.255, 2.279, 18.001], [-6.764, 5.061, 18.067], [-3.361, 8.56, 20.231], [-0.551, 7.11, 20.181], [2.186, 5.769, 20.144], [-4.715, 5.832, 20.244], [-1.872, 4.392, 20.129], [0.838, 3.067, 20.118], [-1.954, 11.334, 20.33], [0.851, 9.938, 20.287], [3.598, 8.586, 20.295], [-5.498, 7.921, 22.411], [-2.591, 6.406, 22.313], [0.206, 5.061, 22.418], [-6.848, 5.294, 22.38], [-3.865, 3.804, 22.24], [-1.102, 2.425, 22.379], [-4.152, 10.61, 22.343], [-1.283, 9.053, 22.274], [1.527, 7.762, 22.345]]}}], "notes_on_the_results": {"notes": ["in cells 1 and 2 the two interfaces together are rich in the semiconductor's anions, as the search could choose among a face's endings and add atoms; a real contact with fewer to draw on could have another barrier", "at electron barriers under 0.17 eV the Fermi level is inside r²SCAN's own conduction band, whose electrons may hold the barrier up", "in all of its cells the two crystals have mixed, so the interface isn't abrupt: the barrier there is that of the mixed layer found, and not of the contact's own crystal and face, and the interface energy includes the heat of that reaction, as far as this thin cell and short search let it go", "the search could add or remove atoms at the chemical potentials given, as if from a reservoir, and the interface energy includes what that gained; had the two crystals been their only source, with pure elements left over or the alloy's proportions shifted, the same cells would give −0.56 J/m², or less if those elements reacted in turn", "along (001) this ordered alloy is a stack of pure planes, and the search tried only three of each face's four endings, so which parent compound's layer meets the contact, and a surplus of up to a plane, may come from that limit or from only a slight preference", "the calculated gap is 0.2 to 0.4 eV narrower than the measured one"]}, "run_times": ["structure search with the learned potential PET-MAD, 2 runs (144 to 149 atoms): 672 to 733 s each on 16 vCPUs (AMD EPYC).", "r²SCAN relaxation in our DFT code, 2 runs (144 to 149 atoms): 218 to 244 s each on 16 vCPUs (AMD EPYC).", "r²SCAN single point in our DFT code (144 atoms): 466 s on 60 vCPUs (AMD EPYC).", "r²SCAN single point in our DFT code (149 atoms): 230 s on 60 vCPUs (AMD EPYC)."]}